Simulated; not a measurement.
{"film": "amorphous In–Zn oxide (In:Zn = 5:1)", "defect": "one added H", "method": "Plane-wave PAW DFT in VASP 6.6.1, with the potentials In_d, Ga_d_GW, Zn, O and H, at 450 eV, in a periodic amorphous cell of about 72 metal atoms, made self-consistent at the one k-point (¼, ¼, ¼). Each run begins with a rough one in PBEsol, which in a charged cell gives a BRMIX warning, as it starts from neutral atoms. Every run is a single point at a structure that r²SCAN relaxed in our DFT code, in a cell that a learned potential had quenched. A defect's structure is a minimum from a search about one site. It needn't be the lowest there, nor its charge the stable one. The cell has one defect for about 100 O, and a uniform background cancels any charge. Its O are matched to the perfect film's by the least movement, which also names any vacant site, and a distance from the defect is from the nearest of that site and its H. r²SCAN and LAK are meta-GGAs, and HSE06 is a screened hybrid. A shift is a core electron's binding energy, as XPS sees it, less its element's mean in the perfect cell. An initial-state shift has no hole, and is that of the depth of r²SCAN's 1s level, for the metals too. A shift with the hole comes from the cost in total energy of taking an electron from one atom's O 1s, In 3d, Ga 2p or Zn 2p shell and out of the cell, while the valence electrons relax, without spin, and the atoms and the other core electrons are held. That cost less the 1s level's depth is set against its mean over eight O, or two atoms of that metal, drawn at random from the perfect cell, and the difference is added to the initial-state shift. A defect's cell is aligned with the perfect one on the levels of the half of the atoms that lie furthest from the defect. The atoms described are any hydroxyl's O, the nearest metal to any H on metal and, where electrons are trapped, the nearby metal or pair of metals whose spheres gain most s electrons in r²SCAN. Beside an H, those must also match the metals that hold the electrons in our DFT code. If that leaves no O or no metal, the most changed one is added, which is that within 4 Å whose 1s level the defect moves most, up or down. In, Ga and Zn count as bonded to O within 2.65, 2.35 and 2.5 Å, and to H within 2.45, 2.2 and 2.25, and H to O within 1.3.", "film's_making": "The film is modelled by 7 cubic, periodic and stoichiometric cells of 174 atoms, with no surface and no hydrogen of their own. A learned potential cooled each from a melt, at 30 K/ps from 1,900 to 700 K, at no pressure. Most compositions were cooled more slowly, but those like this one then tend to crystallise. 1 more of this film's cells was dropped for beginning to crystallise. r²SCAN relaxed the cells to zero pressure, though a cube keeps a shear stress of about 1 GPa, and aged them: it put a vacancy (neutral, and +2) or a proton at each O, or a hydride beside each metal atom, relaxed, undid that and relaxed again, and kept any form that was over 0.04 eV lower with no O–O or metal–metal bond. A wider search can still find lower ones. A sputtered or ALD film isn't made so, and its structure may differ.", "known_errors": "An initial-state shift can have the wrong sign beside a defect: in our first 450 or so defects, r²SCAN's hole added 0.4 to 1.0 eV at a hydroxyl, and took 0.3 to 1.0 eV from a metal with trapped electrons, 0.2 ± 0.1 from a hydride's metal and 0.1 ± 0.2 from an O beside a vacancy. Beside a charged defect that was alone, with no free carriers, the shifts would be roughly 0.2 eV higher for each positive charge and lower for each negative one, which can be 100% of them, and that isn't added. The few drawn atoms leave the zero of the shifts with a hole unsure by about 0.04 eV, or 8% of a shift of 0.5 eV. In five defects' cells, a cutoff of 600 eV or four k-points moved r²SCAN's shifts by at most 0.01 eV, or 2% of their mean size. Between gases, such shifts were within about 5% of those of PySCF with all electrons, though each metal had only two or three gases. No larger cell was tried, and no second code has repeated a film.", "lab_check": "Against hydroxyls' measured O 1s shifts in eight crystalline hydroxides and oxyhydroxides, r²SCAN's were 14% (0.16 eV) off on average, mostly too small, which passes our bar of 25%. LAK's and HSE06's were 12% off. In amorphous InGaZnO₄, ZnGa₂O₄ and ZnAl₂O₄, seven separations of O 1s from a metal's line, less the same in that metal's own oxide, were 92% (0.23 eV) off in r²SCAN, which misses that bar, though the sources themselves scatter by 0.1 to 0.3 eV. The shifts of metal–metal bonds in GaSe and InSe had the right sign and were 33% too small, but are too few for a test. No shift at a vacancy or a hydride was checked.", "series": "XPS shifts: added H atoms in amorphous In–Zn oxide (In:Zn = 5:1)", "cell": {"name": "cell 5, site 143", "atoms_with_no_defect": "In60 Zn12 O102", "side_Å": 13.24, "film's_density_g/cm³": 6.63}, "charge": "−1", "hydrogen_is": "H on metal", "atoms_within_4_Å_of_the_defect_or_described_below,_by_their_numbers_in_this_cell,_xyz_in_Å": "H 174: 0.00 0.00 0.00; Zn 60: -1.39 -0.45 0.85; In 48: -0.63 1.51 -1.11; Zn 71: 0.81 -0.82 -2.17; O 102: -1.11 -0.35 -2.29; O 143: 1.45 -2.03 -0.71; O 155: -2.36 1.17 0.25; O 98: 2.22 0.15 1.49; O 92: 0.67 2.73 0.10; O 127: -0.95 -0.37 2.69; O 131: 1.16 1.12 -2.39; O 75: -1.81 -2.34 0.29; Zn 67: 2.94 -1.14 0.24; In 38: 0.14 -3.26 0.51; In 3: 1.09 -0.78 3.03; In 15: 2.50 2.12 1.05; In 6: -2.32 -2.15 -1.89; O 163: 1.06 -2.75 2.29", "about_this_form": ["This form came from a search for H on metal, which usually isn't the lowest at this charge: in r²SCAN a hydroxyl beside a metal–metal bond is often lower."], "atoms": [{"line": "O 1s of atom 102", "is": "the most changed O within 4 Å", "neighbours_(and_how_many_O_each_metal_has)": "Zn at 1.94 Å (4 O), Zn at 1.98 Å (4 O), In at 2.21 Å (6 O), In at 2.26 Å (5 O)", "from_the_defect_Å": 2.57, "in_the_perfect_film": "Zn at 1.97 Å (4 O), Zn at 2.01 Å (4 O), In at 2.20 Å (5 O), In at 2.21 Å (6 O)", "moved_from_there_Å": 0.14, "initial-state_shift_in_r²SCAN_eV": -0.28, "of_which_the_change_from_the_perfect_film_eV": -0.24, "shift_with_the_hole_eV": {"r²SCAN": -0.25, "LAK": -0.29, "HSE06": -0.3}}, {"line": "Zn 2p of atom 60", "is": "the nearest metal to an H on metal", "neighbours": "O at 1.89, 1.98 and 2.02 Å; H at 1.69 Å; nearest metal In at 2.88 Å", "from_the_defect_Å": 1.69, "in_the_perfect_film": "O at 1.89, 1.98, 2.03 and 2.15 Å; nearest metal In at 3.19 Å", "moved_from_there_Å": 0.92, "initial-state_shift_in_r²SCAN_eV": 0.15, "of_which_the_change_from_the_perfect_film_eV": 0.14, "shift_with_the_hole_eV": {"r²SCAN": -0.21, "LAK": -0.28, "HSE06": -0.24}}], "other_atoms_within_4_Å": {"columns": "the atom (and its neighbours), its distance from the defect in Å, its initial-state shift in r²SCAN, and the change in that from the perfect film, in eV", "rows": ["In 48 (5 O and 1 H, was 5 O) 1.98 -0.28 -0.11", "Zn 71 (4 O) 2.46 -0.17 -0.04", "O 143 (In2Zn2) 2.60 0.05 -0.03", "O 155 (In3Zn) 2.64 -0.14 -0.15", "O 98 (In2Zn) 2.68 -0.57 -0.05", "O 92 (In3) 2.81 -0.31 -0.12", "O 127 (In2Zn) 2.87 -0.62 0.03", "O 131 (In3Zn) 2.88 -0.09 -0.12", "O 75 (In2Zn2) 2.97 0.55 -0.04", "Zn 67 (4 O) 3.16 -0.09 -0.09", "In 38 (5 O) 3.31 -0.14 -0.05", "In 3 (6 O) 3.32 -0.74 -0.01", "In 15 (5 O) 3.44 -0.16 0.08", "In 6 (6 O) 3.68 -0.06 -0.06", "O 163 (In3) 3.73 -0.49 0.00"]}, "initial-state_shifts_in_r²SCAN_of_the_cell's_102_O": {"mean_change_from_the_perfect_film_of_the_9_within_4_Å_eV": -0.08, "greatest_eV": {"here": 0.86, "at_the_same_sites_in_the_perfect_film": 0.91}, "number_over_+0.8_eV": {"here": 1, "at_the_same_sites_in_the_perfect_film": 1}}, "rough_addition_to_the_shifts_beside_the_defect_if_it_were_alone,_with_no_background_or_free_carriers,_as_a_point_charge_in_the_film's_calculated_static_permittivity_eV": -0.16, "mean_seconds_for_one_hole_on_16_vCPUs,_with_the_last_two_starting_from_r²SCAN's_orbitals": {"the start in PBEsol": 318, "r²SCAN": 458, "LAK": 798, "HSE06": 2986}, "run_times": ["r²SCAN ground state, with core levels and field gradients, in VASP, 2 runs (174 to 175 atoms): 475 to 653 s each on 16 vCPUs (AMD EPYC).", "single points with a core hole in r²SCAN, then LAK, then HSE06, in VASP, 2 runs (175 atoms): 4,201 to 4,924 s each on 16 vCPUs (AMD EPYC).", "LAK ground state, with core levels and field gradients, in VASP (175 atoms): 691 s on 16 vCPUs (AMD EPYC).", "HSE06 ground state, with core levels and field gradients, in VASP (175 atoms): 4,284 s on 16 vCPUs (AMD EPYC)."]}